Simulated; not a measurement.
{"material": "amorphous Y₀.₆Al₀.₄O₁.₅ on monolayer MoS₂", "family": "amorphous insulators on monolayer channels", "design": {"channel": "MoS2", "host": "Y", "guest": "Al", "share": 0.4, "nitrogen": 0}, "what": "one periodic stack of amorphous Y₀.₆Al₀.₄O₁.₅ and monolayer MoS₂, with two interfaces", "formula": "Al19Mo12Y29H8O76S24", "method": "A stack is periodic, with one perfect trigonal prismatic sheet of 12 formula units between the two faces of a film of the insulator. The film was melted and quenched alone by the learned potential PET-MAD, with every mass set to 25 u, and four hydrogens on each face, which extra anions balance (two H₂O in an oxide). Restraints kept it within 21 Å, the anions apart, and each hydrogen on an anion near its face. That potential, with D3's dispersion, laid the sheet on the film and set the stack's height. Then r²SCAN+rVV10 relaxed its atoms for up to about eight steps at Γ, and r²SCAN at one other k-point lined up the sheet and the film's middle by the potentials at their atoms. The insulator's edges are medians over 6 cells of the glass alone, which PET-MAD quenched and r²SCAN relaxed. They are from PBE0 with 1/ε∞ of exact exchange, in one snapshot of PET-MAD's zero-point and 300 K vibrations. The sheet is cut from the 2H crystal, as r²SCAN+rVV10 relaxes that. Its edges are the free sheet's in HSE06, each moved as spin–orbit coupling moves r²SCAN's. The code is our DFT code, but for the crystal, the spin–orbit shifts and the glass's ε∞, which are VASP's.", "check_against_measurements": {"summary": "This method failed its check, against 20 barriers for holes by photoemission on MoS₂ and WS₂ of one or more layers. A change of insulator was 1.31 eV off (root mean square), where 0.5 was allowed and predicting no change gives 1.28. The values were 1.0 eV off, and the worst, one each of TiO₂ and ZnO, 2.5 eV. Three changes of channel on silica were 0.95 eV off, against 0.57. Six conduction edges by internal photoemission were from 0.4 eV too low to 1.4 eV too high. These figures are from before hydrogen was tethered to the anions in the melt. The channel's gap, which the barrier for electrons subtracts, is unchecked, as are the density, the permittivity and the bonds.", "properties": {}}, "caveats": ["The barriers rest on the dipoles of the film's faces, which the potential and the assumed amount of hydrogen set, and the standard errors leave that out. The potential feels no long-range field, and nothing keeps a film unpolarised. So a stack's barriers are for the film's middle, between faces whose own can differ by 2 eV. An insulator that is grown on a sheet may meet it quite differently, and its screening of the sheet's gap isn't included.", "A stack has a gap if r²SCAN gives it over 0.3 eV at its one k-point. The others are averaged in, and the mean is unsound if they are the majority.", "By our own rule, a cell is partly crystallised if its cations' strongest Bragg peak is over half a perfect crystal's. Glassy ones have 0.15 to 0.4 of it, and some lie between.", "The hybrid's gaps of these glasses can miss those of real films by about 2 eV either way. Silica's is 9.9 eV against a measured 8.9 (Afanas'ev and Stesmans, 2000).", "The quick quench leaves defects in some films, such as molecules of water, or silicon with under four anions."], "this_stack": {"electron_barrier_ev": 2.519, "hole_barrier_ev": 1.597, "r2scan_gap_at_one_k_point_ev": 2.067}, "mean_of_all_stacks": {"electron_barrier_ev": 3.215, "hole_barrier_ev": 0.903, "percent_with_a_gap": 100.0}, "partly_crystallised": false, "strongest_bragg_peak_of_the_cations": 0.198, "closest_pair_across_without_hydrogen": {"atoms": "S–O", "angstrom": 2.98}, "hydrogens_on_no_anion": 0, "oxygens_with_two_or_more_hydrogens": 1, "quench_ps": 14.1, "structure_from_learned_potential": {"lattice_angstrom": [[11.0, 0.0, 0.0], [-5.5, 9.526, 0.0], [0.0, 0.0, 25.847]], "sites_fractional": [["Mo", 0.1688, 0.6812, 0.052], ["S", 0.8364, 0.348, 0.9917], ["S", 0.8348, 0.3487, 0.1117], ["Mo", 0.3354, 0.0146, 0.0514], ["S", 0.003, 0.682, 0.9917], ["S", 0.0007, 0.6803, 0.1116], ["Mo", 0.1691, 0.181, 0.0519], ["S", 0.8365, 0.8489, 0.992], ["S", 0.8357, 0.8481, 0.1121], ["Mo", 0.3353, 0.5134, 0.052], ["S", 0.0025, 0.1809, 0.992], ["S", 0.0035, 0.1811, 0.1123], ["Mo", 0.5028, 0.8481, 0.0525], ["S", 0.1694, 0.5144, 0.9921], ["S", 0.1698, 0.5151, 0.1125], ["Mo", 0.5022, 0.3479, 0.0511], ["S", 0.1683, 0.0142, 0.9919], ["S", 0.1696, 0.0147, 0.1124], ["Mo", 0.6696, 0.681, 0.0516], ["S", 0.3347, 0.3476, 0.9913], ["S", 0.3363, 0.3475, 0.1117], ["Mo", 0.8364, 0.015, 0.0523], ["S", 0.5018, 0.6809, 0.9921], ["S", 0.5024, 0.6805, 0.1119], ["Mo", 0.669, 0.1807, 0.0516], ["S", 0.337, 0.8472, 0.992], ["S", 0.3355, 0.8502, 0.1115], ["Mo", 0.8358, 0.5151, 0.0513], ["S", 0.5027, 0.1807, 0.9911], ["S", 0.5022, 0.1818, 0.1112], ["Mo", 0.0023, 0.8477, 0.0521], ["S", 0.6698, 0.5152, 0.991], ["S", 0.6691, 0.5141, 0.1115], ["Mo", 0.0029, 0.3475, 0.0522], ["S", 0.6695, 0.0137, 0.9921], ["S", 0.6699, 0.0158, 0.1125], ["Y", 0.6927, 0.5271, 0.6983], ["O", 0.6, 0.6639, 0.7339], ["Al", 0.3255, 0.6034, 0.245], ["O", 0.1534, 0.6814, 0.4175], ["O", 0.2903, 0.8861, 0.7475], ["O", 0.1873, 0.3402, 0.5298], ["Y", 0.3955, 0.9081, 0.8185], ["O", 0.5764, 0.0639, 0.6876], ["O", 0.109, 0.5266, 0.6805], ["O", 0.646, 0.4151, 0.7729], ["Y", 0.3837, 0.5683, 0.5103], ["Y", 0.8596, 0.8588, 0.7262], ["Al", 0.1225, 0.9644, 0.4072], ["O", 0.9332, 0.2731, 0.226], ["Y", 0.8518, 0.487, 0.8017], ["O", 0.5725, 0.8796, 0.7983], ["Y", 0.4755, 0.5618, 0.372], ["Y", 0.8546, 0.6919, 0.3695], ["Y", 0.0403, 0.901, 0.6185], ["Y", 0.3891, 0.5533, 0.6884], ["O", 0.5743, 0.773, 0.5203], ["Al", 0.4999, 0.2505, 0.7804], ["Al", 0.6461, 0.3937, 0.337], ["O", 0.0112, 0.4622, 0.5726], ["O", 0.5221, 0.0672, 0.2248], ["O", 0.8151, 0.7441, 0.6506], ["O", 0.558, 0.5103, 0.5387], ["O", 0.8885, 0.6592, 0.7462], ["Y", 0.7142, 0.1067, 0.7576], ["O", 0.6412, 0.923, 0.2536], ["Y", 0.2183, 0.6484, 0.6042], ["Al", 0.3638, 0.4294, 0.822], ["Al", 0.3084, 0.0517, 0.5479], ["Al", 0.6078, 0.9332, 0.3996], ["O", 0.2382, 0.4464, 0.3601], ["Y", 0.5359, 0.3659, 0.4715], ["O", 0.6269, 0.2587, 0.2961], ["O", 0.166, 0.7985, 0.641], ["O", 0.5124, 0.3387, 0.2107], ["O", 0.6675, 0.6103, 0.4226], ["Y", 0.6337, 0.6913, 0.5935], ["O", 0.617, 0.0276, 0.3451], ["O", 0.8152, 0.4592, 0.6462], ["Y", 0.746, 0.153, 0.2764], ["Al", 0.6303, 0.7704, 0.2764], ["O", 0.1964, 0.3747, 0.853], ["Al", 0.0276, 0.3401, 0.5325], ["O", 0.3657, 0.213, 0.5187], ["Al", 0.4957, 0.2014, 0.2465], ["Al", 0.9898, 0.7836, 0.5047], ["O", 0.4523, 0.6757, 0.2997], ["O", 0.4389, 0.7679, 0.6595], ["O", 0.2578, 0.872, 0.8781], ["O", 0.7406, 0.9588, 0.7039], ["O", 0.8506, 0.7658, 0.5443], ["O", 0.1405, 0.9068, 0.5344], ["O", 0.0611, 0.0871, 0.2756], ["O", 0.8663, 0.2824, 0.8305], ["O", 0.5596, 0.0173, 0.447], ["Al", 0.5973, 0.7322, 0.7971], ["Al", 0.5984, 0.9273, 0.6636], ["O", 0.7524, 0.7883, 0.3226], ["O", 0.1221, 0.7561, 0.2253], ["Al", 0.0353, 0.2005, 0.6708], ["O", 0.9249, 0.2054, 0.3288], ["Y", 0.2229, 0.1893, 0.7416], ["O", 0.549, 0.4714, 0.3102], ["Y", 0.1588, 0.315, 0.4281], ["O", 0.911, 0.2442, 0.6459], ["O", 0.0095, 0.1785, 0.7386], ["Al", 0.9243, 0.3998, 0.6719], ["Y", 0.158, 0.962, 0.2715], ["Y", 0.1107, 0.3164, 0.2796], ["O", 0.1633, 0.5477, 0.2751], ["O", 0.6158, 0.6466, 0.2266], ["O", 0.0299, 0.3973, 0.4671], ["O", 0.7659, 0.9429, 0.4155], ["O", 0.5469, 0.1287, 0.8011], ["O", 0.5238, 0.4905, 0.6452], ["O", 0.3269, 0.4462, 0.236], ["O", 0.9787, 0.064, 0.6232], ["O", 0.3578, 0.5551, 0.5954], ["O", 0.2372, 0.6569, 0.5131], ["O", 0.288, 0.4284, 0.76], ["Y", 0.4553, 0.0854, 0.3574], ["Y", 0.2528, 0.6697, 0.3457], ["O", 0.7863, 0.8181, 0.8105], ["O", 0.3523, 0.1326, 0.2902], ["O", 0.9578, 0.6129, 0.4985], ["O", 0.2872, 0.9873, 0.4189], ["Y", 0.0739, 0.3882, 0.7818], ["O", 0.3689, 0.2716, 0.8128], ["O", 0.218, 0.3011, 0.6651], ["Al", 0.8508, 0.1, 0.6012], ["O", 0.416, 0.2026, 0.7187], ["Y", 0.1007, 0.7117, 0.7235], ["O", 0.9703, 0.8372, 0.4433], ["O", 0.0967, 0.1079, 0.4035], ["O", 0.8665, 0.3503, 0.7373], ["O", 0.4158, 0.9773, 0.5407], ["Y", 0.3429, 0.3282, 0.5905], ["O", 0.823, 0.5075, 0.3427], ["O", 0.453, 0.7573, 0.4057], ["O", 0.0555, 0.8836, 0.3457], ["Y", 0.6401, 0.0897, 0.5233], ["O", 0.3818, 0.4391, 0.4446], ["O", 0.4957, 0.5928, 0.8375], ["O", 0.2813, 0.0936, 0.6115], ["O", 0.3447, 0.8758, 0.3049], ["Al", 0.463, 0.8996, 0.2505], ["O", 0.8747, 0.1733, 0.5396], ["Y", 0.7381, 0.7903, 0.472], ["Y", 0.92, 0.0151, 0.3448], ["O", 0.0876, 0.9683, 0.7051], ["O", 0.5489, 0.3, 0.3921], ["Y", 0.3432, 0.8538, 0.4648], ["O", 0.6756, 0.3025, 0.5208], ["O", 0.0777, 0.5826, 0.7927], ["O", 0.3675, 0.7534, 0.2106], ["Y", 0.8191, 0.4808, 0.5627], ["Al", 0.493, 0.4608, 0.2444], ["Al", 0.0818, 0.575, 0.4716], ["Y", 0.3615, 0.0109, 0.6772], ["O", 0.6757, 0.9719, 0.6005], ["H", 0.0831, 0.666, 0.2434], ["H", 0.6195, 0.6733, 0.1907], ["H", 0.9401, 0.3126, 0.1923], ["H", 0.2116, 0.7619, 0.2133], ["H", 0.1985, 0.8547, 0.9074], ["H", 0.8174, 0.8661, 0.8429], ["H", 0.8591, 0.252, 0.8659], ["H", 0.1819, 0.3661, 0.8898]]}, "structure_after_r2scan": {"lattice_angstrom": [[11.0, 0.0, 0.0], [-5.5, 9.526, 0.0], [0.0, 0.0, 25.847]], "sites_fractional": [["Mo", 0.1911, 0.7002, 0.0423], ["S", 0.8567, 0.3658, 0.9816], ["S", 0.8566, 0.3666, 0.1024], ["Mo", 0.3572, 0.0328, 0.0419], ["S", 0.0241, 0.6999, 0.9816], ["S", 0.023, 0.6994, 0.1021], ["Mo", 0.1905, 0.1997, 0.0422], ["S", 0.8566, 0.8666, 0.9817], ["S", 0.857, 0.8662, 0.1026], ["Mo", 0.3569, 0.5326, 0.0425], ["S", 0.0235, 0.1998, 0.9818], ["S", 0.0241, 0.1999, 0.1027], ["Mo", 0.5237, 0.8664, 0.0433], ["S", 0.1909, 0.5333, 0.9819], ["S", 0.1902, 0.5331, 0.103], ["Mo", 0.5234, 0.3659, 0.0418], ["S", 0.1907, 0.0332, 0.9815], ["S", 0.1906, 0.0328, 0.1027], ["Mo", 0.6902, 0.6993, 0.042], ["S", 0.3566, 0.3665, 0.9816], ["S", 0.3574, 0.3657, 0.1026], ["Mo", 0.8568, 0.0331, 0.0424], ["S", 0.5232, 0.7001, 0.9823], ["S", 0.5239, 0.6988, 0.1031], ["Mo", 0.6896, 0.1991, 0.0422], ["S", 0.3592, 0.8664, 0.9823], ["S", 0.3565, 0.8675, 0.103], ["Mo", 0.8565, 0.533, 0.0418], ["S", 0.5235, 0.199, 0.9813], ["S", 0.5233, 0.1997, 0.1024], ["Mo", 0.0238, 0.8666, 0.0419], ["S", 0.6899, 0.533, 0.9813], ["S", 0.6898, 0.532, 0.1024], ["Mo", 0.0239, 0.3666, 0.0422], ["S", 0.6893, 0.032, 0.9821], ["S", 0.6909, 0.034, 0.1034], ["Y", 0.6863, 0.5196, 0.7021], ["O", 0.5935, 0.6563, 0.7384], ["Al", 0.3202, 0.6017, 0.246], ["O", 0.1513, 0.6757, 0.4204], ["O", 0.2859, 0.8784, 0.7512], ["O", 0.1826, 0.3356, 0.5337], ["Y", 0.3884, 0.9037, 0.8225], ["O", 0.5697, 0.0578, 0.6917], ["O", 0.1029, 0.5198, 0.6845], ["O", 0.6401, 0.4079, 0.7768], ["Y", 0.3792, 0.5622, 0.5137], ["Y", 0.8523, 0.8511, 0.73], ["Al", 0.1184, 0.9594, 0.4099], ["O", 0.9298, 0.2695, 0.2272], ["Y", 0.8449, 0.4787, 0.8057], ["O", 0.5631, 0.8724, 0.8023], ["Y", 0.469, 0.5567, 0.3743], ["Y", 0.8469, 0.6902, 0.372], ["Y", 0.0342, 0.8934, 0.6224], ["Y", 0.3838, 0.5462, 0.692], ["O", 0.5698, 0.7676, 0.523], ["Al", 0.4935, 0.2449, 0.7846], ["Al", 0.6415, 0.3912, 0.3384], ["O", 0.0057, 0.4572, 0.5757], ["O", 0.5136, 0.0644, 0.2249], ["O", 0.8078, 0.7379, 0.6543], ["O", 0.5483, 0.5024, 0.5416], ["O", 0.881, 0.6517, 0.7503], ["Y", 0.7074, 0.1003, 0.7618], ["O", 0.6346, 0.9202, 0.2541], ["Y", 0.2128, 0.6416, 0.6078], ["Al", 0.3556, 0.423, 0.8261], ["Al", 0.3028, 0.0454, 0.5514], ["Al", 0.6049, 0.9289, 0.4016], ["O", 0.2328, 0.4427, 0.3618], ["Y", 0.5287, 0.3591, 0.4745], ["O", 0.625, 0.2576, 0.297], ["O", 0.1611, 0.792, 0.645], ["O", 0.5069, 0.3359, 0.2115], ["O", 0.6611, 0.6084, 0.425], ["Y", 0.627, 0.6846, 0.597], ["O", 0.6149, 0.025, 0.3473], ["O", 0.8104, 0.4542, 0.6494], ["Y", 0.7416, 0.1488, 0.2782], ["Al", 0.6248, 0.7684, 0.2776], ["O", 0.1853, 0.3648, 0.8553], ["Al", 0.0225, 0.3345, 0.5359], ["O", 0.3596, 0.2064, 0.5219], ["Al", 0.4918, 0.2, 0.2481], ["Al", 0.985, 0.7779, 0.5077], ["O", 0.447, 0.6721, 0.3006], ["O", 0.4349, 0.7609, 0.6635], ["O", 0.238, 0.8688, 0.8793], ["O", 0.7342, 0.9531, 0.7083], ["O", 0.8442, 0.7565, 0.5473], ["O", 0.1349, 0.9001, 0.5381], ["O", 0.0609, 0.0854, 0.2782], ["O", 0.8608, 0.2749, 0.8333], ["O", 0.5567, 0.012, 0.4496], ["Al", 0.589, 0.7255, 0.8013], ["Al", 0.5926, 0.9215, 0.6678], ["O", 0.7493, 0.7881, 0.3229], ["O", 0.1186, 0.7562, 0.2241], ["Al", 0.0306, 0.1939, 0.6742], ["O", 0.9206, 0.2015, 0.3303], ["Y", 0.2157, 0.1813, 0.7462], ["O", 0.5445, 0.4689, 0.3112], ["Y", 0.1529, 0.3103, 0.4303], ["O", 0.907, 0.2388, 0.6494], ["O", 0.0038, 0.1713, 0.742], ["Al", 0.9182, 0.3936, 0.6752], ["Y", 0.1564, 0.9585, 0.2749], ["Y", 0.1071, 0.3143, 0.2822], ["O", 0.1587, 0.5463, 0.2763], ["O", 0.6109, 0.6447, 0.2272], ["O", 0.0264, 0.3927, 0.4705], ["O", 0.7625, 0.9363, 0.417], ["O", 0.5397, 0.1224, 0.8054], ["O", 0.5187, 0.4848, 0.6485], ["O", 0.3224, 0.4448, 0.2362], ["O", 0.9724, 0.0566, 0.6271], ["O", 0.3545, 0.551, 0.5988], ["O", 0.2336, 0.652, 0.5162], ["O", 0.2822, 0.4225, 0.7637], ["Y", 0.4529, 0.0825, 0.3597], ["Y", 0.2489, 0.6666, 0.3476], ["O", 0.7779, 0.8132, 0.8145], ["O", 0.3505, 0.1314, 0.2928], ["O", 0.9537, 0.6076, 0.5013], ["O", 0.2836, 0.9817, 0.4205], ["Y", 0.067, 0.3818, 0.7839], ["O", 0.3629, 0.2662, 0.8171], ["O", 0.2135, 0.2951, 0.6688], ["Al", 0.845, 0.0941, 0.6049], ["O", 0.4091, 0.1961, 0.7232], ["Y", 0.0938, 0.7055, 0.7275], ["O", 0.9667, 0.8336, 0.4464], ["O", 0.0939, 0.104, 0.4055], ["O", 0.8597, 0.3437, 0.7405], ["O", 0.4118, 0.9733, 0.543], ["Y", 0.3373, 0.3221, 0.5937], ["O", 0.8174, 0.5072, 0.3452], ["O", 0.4496, 0.7535, 0.4066], ["O", 0.0509, 0.8792, 0.3483], ["Y", 0.6357, 0.0858, 0.5263], ["O", 0.3754, 0.4335, 0.4468], ["O", 0.4858, 0.5873, 0.8423], ["O", 0.2762, 0.0869, 0.615], ["O", 0.3394, 0.8727, 0.3049], ["Al", 0.4569, 0.897, 0.25], ["O", 0.87, 0.1671, 0.5432], ["Y", 0.7349, 0.7878, 0.4752], ["Y", 0.9175, 0.0126, 0.3468], ["O", 0.0823, 0.9593, 0.7091], ["O", 0.5443, 0.2977, 0.3936], ["Y", 0.3402, 0.8489, 0.4675], ["O", 0.671, 0.2987, 0.5241], ["O", 0.0704, 0.5761, 0.7965], ["O", 0.3623, 0.7499, 0.2099], ["Y", 0.8139, 0.4778, 0.5658], ["Al", 0.488, 0.4585, 0.2453], ["Al", 0.0783, 0.5703, 0.4747], ["Y", 0.3543, 0.0046, 0.6811], ["O", 0.6695, 0.9664, 0.6043], ["H", 0.0799, 0.6669, 0.2428], ["H", 0.6146, 0.6722, 0.1915], ["H", 0.9389, 0.3241, 0.1969], ["H", 0.2078, 0.7613, 0.2121], ["H", 0.1507, 0.8164, 0.8972], ["H", 0.8092, 0.8651, 0.8462], ["H", 0.8546, 0.2454, 0.8688], ["H", 0.1655, 0.3527, 0.8917]]}, "definitions": "The barrier for holes is the channel's valence edge less the insulator's, and that for electrons is the insulator's conduction edge less the channel's. By our own rule, the glass's valence edge passes over one filled level for every 20 anions, which in oxides usually puts it 0.2 to 0.7 eV under the highest, and with nitrogen can put it further. Its conduction edge passes over up to as many empty levels that are spread over fewer than ten atoms.", "run_times": ["r²SCAN and HSE06 on the channel in our DFT code, 2 runs (3 to 12 atoms): 8 to 30 s each on 16 vCPUs (AMD EPYC, Intel Xeon).", "melt, quench and vibrations of the glass with PET-MAD, 6 runs (105 atoms): 1,989 to 2,184 s each on 4 vCPUs (AMD EPYC).", "r²SCAN relaxation of the glass in our DFT code, 6 runs (105 atoms): 94 to 702 s each on 16 vCPUs (AMD EPYC, Intel Xeon).", "levels of the glass in our DFT code, once with HSE06 and twice with dielectric-dependent PBE0, 6 runs (105 atoms): 182 to 399 s each on 16 vCPUs (AMD EPYC, Intel Xeon).", "melt and quench of the film with PET-MAD, 16 runs (132 atoms): 897 to 2,936 s each on 4 vCPUs (AMD EPYC, Intel Xeon).", "relaxation of the sheet on the film with PET-MAD and D3, 16 runs (168 atoms): 402 to 1,343 s each on 4 vCPUs (AMD EPYC).", "r²SCAN+rVV10 relaxation of the stack in our DFT code, 16 runs (168 atoms): 68 to 180 s each on 16 vCPUs (AMD EPYC, Intel Xeon)."]}